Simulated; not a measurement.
{"material": "amorphous La₂Hf₂O₇", "defect": "Mo in place of Hf", "method": "These results are calculated by density functional theory, in the hybrid HSE06 unless a key names another functional. The film is modelled by 6 periodic cells, with no surface, which were chosen from 8 for a low energy and a wide gap. First the learned potential PET-MAD-S 1.6 quenched them from the melt at about 80 K/ps, with springs to keep hot anions from pairing. r²SCAN then aged each by keeping whichever of over 100 local disturbances lowered it, and r²SCAN+rVV10 relaxed it to zero stress. Plain r²SCAN then relaxed its atoms once more. Each site is a random Hf atom of a cell. The film only relaxes about the defect, and isn't melted or annealed with it, so an impurity that was there during growth may be bonded otherwise. Our plane-wave PAW DFT code relaxed each charge at fixed volume and spin, first in r²SCAN (500 eV) from distorted starts and from the neighbouring charges' structures, and then in HSE06 (450 eV) from the best of those, at Γ. Spin–orbit coupling and zero-point motion are left out. Charged cells have Kumagai and Oba's correction, and vertical levels that of Gake et al., both in our own code, with the film's dielectric constants from perturbation theory in r²SCAN, at Γ in one to three of its cells.", "known_error": "In our tests, mostly on vacancies, H and main-group guests in oxides and nitrides, a site's thermodynamic level in HSE06 moved by 0.05 eV in VASP at the same structures (root mean square), by 0.2 in a cell four times as large, and by 0.2 with 60% more starts, which moved a mean of six sites by 0.1. Most hardly moved, and a few by 1 eV or more. Those starts moved HSE06's vertical levels by 0.4 eV, and formation energies in both HSE06 and r²SCAN by 0.2, apart from two sites in Si₃N₄. Where we compared them, HSE06's gaps of such cells lay from about 1.5 eV under measured ones (SiO₂ and AlN) to about 1 over (Nb₂O₅), so whether a level near an edge is in a real film's gap isn't settled.", "check_against_measurements": "In HSE06, eleven vertical levels in amorphous oxides were 0.9 eV from measured absorption, photoemission and detrapping energies (root mean square), which misses our bar of 0.6, though an absorption also has the attraction that these leave out. The error in a change was 1.2 eV, against 2.1 for predicting none. HSE06's thermodynamic levels in two silicate glasses failed against redox potentials in melts: under 80% of pairs were in order, and changes were worse than predicting none. A melt compensates each charge and these cells don't, and the errors follow the defect's charge, by about 1 eV for each unit.", "definitions": "A level is the Fermi level at which two relaxed charges are equal in energy, whatever barrier lies between them. A vertical level keeps the atoms of its first charge, and has no attraction between electron and hole. Each method's edges are its own highest filled and lowest empty levels of the same cell with nothing added. They can be tail states, and they and the film's own traps can lie on the miscoordinated atoms that a fast quench leaves. U is the level at which a charge gains an electron less that at which it loses one. It is given only at sites where every carrier is on or beside the defect, and the spin on the Mo changes in both steps with no bond between anions made or broken, so its mean needn't be the difference of the mean levels. A carrier counts as spread if under about half of it lies in a sphere of 15 atoms' volume. So small a cell can't hold a shallow, hydrogen-like state. A state with no unpaired electron is spin-restricted. Each method has its own state of each charge, which is the lowest that it found, except that one with a spread carrier has to be 0.7 eV lower to count, and one with a carrier trapped elsewhere 0.5 eV. Charges that weren't tried can be lower, as the film itself can trap further carriers. A bond is any contact within 0.45 Å of the covalent radii's sum that no third atom bridges at over 80°. Formation energies have the Fermi level at the method's own valence edge, and exchange atoms with bcc Mo and hcp Hf. They leave out what the glass itself gained, where undoing the defect shows a gain. If the Mo held all the change, its formal valence would be the charge plus 4. An atom's spin or share is that in its Voronoi cell.", "charges_tried": ["+2", "+1", "0", "−1"], "site": "1 of 6", "place_angstrom": [11.95, 11.83, 1.99], "bonds_of_the_Hf_that_was_there_in_r2scan": "O at 1.98, O at 2.00, O at 2.10, O at 2.15, O at 2.16, O at 2.26 Å", "the_host_cells_atoms_by_number_of_bonds_in_r2scan": {"Hf": {"6": 19, "7": 1}, "La": {"5": 1, "6": 3, "7": 10, "8": 6}, "O": {"3": 19, "4": 50, "5": 1}}, "structure_before_relaxing_made_from_the_r2scan_host": {"lattice_angstrom": [[11.608, 0.095, 0.041], [0.098, 11.899, -0.053], [0.039, -0.054, 11.783]], "positions_angstrom": {"Hf1": [2.3, 10.76, 7.06], "Hf2": [0.79, 4.84, 4.9], "Hf3": [5.36, 8.16, 6.42], "Hf4": [9.33, 5.96, 0.59], "Hf5": [12.0, 3.34, 2.04], "Hf6": [7.18, 4.64, 6.72], "Hf7": [10.53, 9.94, 8.45], "Hf8": [11.01, 7.3, 10.28], "Hf9": [6.46, 11.43, 2.83], "Hf10": [2.31, 1.45, 9.1], "Hf11": [8.48, 4.21, 9.74], "Hf12": [7.86, 10.2, 6.38], "Hf13": [11.11, 9.93, 4.59], "Hf14": [5.86, 2.86, 3.51], "Hf15": [9.37, 4.67, 3.54], "Hf16": [5.29, 5.91, 8.94], "Hf17": [5.64, 5.4, 0.43], "Hf18": [10.75, 1.04, 11.01], "Hf19": [5.27, 2.53, 9.49], "La20": [11.95, 7.47, 2.62], "La21": [5.07, 8.8, 0.74], "La22": [3.11, 9.66, 3.96], "La23": [3.27, 1.43, 1.13], "La24": [8.85, 1.22, 4.67], "La25": [11.21, 3.37, 7.79], "La26": [3.75, 5.93, 3.11], "La27": [5.24, 10.35, 9.31], "La28": [2.32, 4.95, -1.04], "La29": [9.91, 7.21, 6.02], "La30": [0.83, 1.23, 5.16], "La31": [8.38, 0.95, 8.76], "La32": [7.75, 7.97, 9.56], "La33": [5.32, 0.71, 6.45], "La34": [3.8, 4.11, 6.44], "La35": [8.78, 10.27, 12.15], "La36": [7.78, 2.22, 0.89], "La37": [1.71, 7.23, 7.32], "La38": [1.63, 10.26, 10.71], "La39": [7.38, 8.02, 3.5], "O40": [5.92, 3.92, 1.78], "O41": [-0.69, 1.63, 12.9], "O42": [8.58, 3.53, 7.79], "O43": [11.54, 5.56, 6.75], "O44": [3.67, 5.67, 0.75], "O45": [4.19, 15.46, 3.96], "O46": [1.38, 4.94, 2.91], "O47": [5.87, 10.18, 6.88], "O48": [4.84, 4.4, 10.46], "O49": [3.82, 1.71, 10.62], "O50": [5.62, 1.35, 1.9], "O51": [7.48, 5.73, 8.66], "O52": [8.1, 0.23, 2.09], "O53": [2.48, 5.85, 5.37], "O54": [5.7, 3.97, 8.1], "O55": [7.17, 2.68, 10.26], "O56": [1.06, -1.17, 5.42], "O57": [7.46, 10.51, 4.42], "O58": [8.72, 0.52, 11.18], "O59": [1.48, 3.27, 9.17], "O60": [9.97, 2.69, 9.98], "O61": [3.13, 11.29, 8.85], "O62": [11.04, 11.21, 0.35], "O63": [1.2, 12.61, 10.5], "O64": [1.77, 3.29, 0.6], "O65": [10.79, 6.0, 4.16], "O66": [0.92, 9.56, 8.04], "O67": [3.4, 5.74, 8.36], "O68": [8.04, 3.09, 3.33], "O69": [9.97, 9.96, 6.36], "O70": [3.36, 8.91, 6.64], "O71": [5.82, 6.83, 1.88], "O72": [8.41, 5.35, 5.27], "O73": [10.23, 4.37, 1.59], "O74": [0.47, -2.08, 2.81], "O75": [10.11, 7.82, 8.42], "O76": [3.9, 2.15, 7.91], "O77": [10.5, -0.09, 9.21], "O78": [8.98, 7.74, 11.55], "O79": [10.99, 9.3, 10.36], "O80": [1.21, 6.81, 9.69], "O81": [12.95, 1.63, 2.8], "O82": [5.53, 7.96, 8.49], "O83": [10.8, 11.91, 3.81], "O84": [3.54, 11.6, 5.65], "O85": [11.29, 6.77, 0.47], "O86": [1.33, 0.75, 7.48], "O87": [7.07, 9.62, 1.88], "O88": [7.77, 0.34, 6.58], "O89": [7.76, 4.86, -0.12], "O90": [0.42, 8.12, 5.25], "O91": [6.01, 0.71, 8.83], "O92": [3.73, 9.47, 10.88], "O93": [9.95, 5.5, 10.23], "O94": [1.49, 3.3, 5.99], "O95": [6.71, 9.75, -0.85], "O96": [11.01, 3.4, 4.01], "O97": [6.22, 1.01, 4.32], "O98": [8.61, 6.21, 2.43], "O99": [5.6, 6.07, 6.63], "O100": [8.39, 10.16, 8.48], "O101": [2.1, 11.41, 1.05], "O102": [6.24, 3.32, 5.58], "O103": [7.49, 8.18, 6.09], "O104": [-1.85, 8.52, 3.77], "O105": [2.62, 7.84, 2.62], "O106": [5.87, 6.81, 10.77], "O107": [10.42, 1.79, 6.3], "O108": [4.63, 10.61, 2.49], "O109": [5.01, 8.07, 4.44], "Mo110": [11.95, 11.83, 1.99]}}, "gap_in_hse06_ev": 5.25, "gap_in_r2scan_ev": 4.15, "levels": [{"charges": "+2/+1", "above_valence_edge_in_hse06_ev": 2.36, "below_conduction_edge_in_hse06_ev": 2.88, "above_valence_edge_in_r2scan_ev": 1.84}, {"charges": "+1/0", "above_valence_edge_in_hse06_ev": 3.06, "below_conduction_edge_in_hse06_ev": 2.18, "above_valence_edge_in_r2scan_ev": 2.44}, {"charges": "0/−1", "above_valence_edge_in_hse06_ev": 3.66, "below_conduction_edge_in_hse06_ev": 1.59, "above_valence_edge_in_r2scan_ev": 2.97}], "vertical_levels": [{"from_charge": "+2", "to_charge": "+1", "above_valence_edge_in_hse06_ev": 3.41, "below_conduction_edge_in_hse06_ev": 1.83}, {"from_charge": "+1", "to_charge": "+2", "above_valence_edge_in_hse06_ev": 1.26, "below_conduction_edge_in_hse06_ev": 3.98}, {"from_charge": "+1", "to_charge": "0", "above_valence_edge_in_hse06_ev": 4.39, "below_conduction_edge_in_hse06_ev": 0.86}, {"from_charge": "0", "to_charge": "+1", "above_valence_edge_in_hse06_ev": 1.86, "below_conduction_edge_in_hse06_ev": 3.38}, {"from_charge": "0", "to_charge": "−1", "above_valence_edge_in_hse06_ev": 4.87, "below_conduction_edge_in_hse06_ev": 0.38}, {"from_charge": "−1", "to_charge": "0", "above_valence_edge_in_hse06_ev": 2.41, "below_conduction_edge_in_hse06_ev": 2.83}], "u_by_charge_in_hse06_ev": {"+1": 0.7, "0": 0.6}, "states_in_hse06": [{"charge": "+2", "unpaired_electrons": 0, "lowest_of_the_charges_tried_at_fermi_levels": "below 2.36 eV", "formation_energy_in_r2scan_ev": 1.41, "correction_included_in_hse06_ev": 0.13, "bonds_of_the_added_Mo": "O at 1.79, O at 1.80, O at 1.90, O at 1.99, O at 2.00, O at 2.13 Å", "unpaired_electrons_tried_in_either_method": [0], "starts": {"HSE06": 1, "r²SCAN": 7}, "largest_force_ev_per_angstrom": 0.031, "relaxed_positions_of_atoms_that_moved_over_0.15_angstrom": {"La38": [1.65, 10.21, 10.57], "O41": [-0.58, 1.5, 12.92], "O62": [11.07, 11.2, 0.55], "O74": [0.51, -1.91, 2.75], "O81": [12.88, 1.49, 2.75], "O83": [10.89, 11.95, 3.61], "O101": [1.96, 11.44, 1.12]}}, {"charge": "+1", "unpaired_electrons": 1, "carriers": "on or beside the defect", "lowest_of_the_charges_tried_at_fermi_levels": "above 2.36 eV and below 3.06 eV", "formation_energy_in_r2scan_ev": 3.25, "correction_included_in_hse06_ev": 0.0, "bonds_of_the_added_Mo": "O at 1.79, O at 1.89, O at 1.95, O at 2.05, O at 2.05, O at 2.32 Å", "atoms_with_most_spin": [{"atom": "Mo110", "spin": 0.78}], "unpaired_electrons_tried_in_either_method": [1], "starts": {"HSE06": 1, "r²SCAN": 7}, "largest_force_ev_per_angstrom": 0.039, "relaxed_positions_of_atoms_that_moved_over_0.15_angstrom": {"O62": [11.01, 11.24, 0.54], "O81": [12.86, 1.5, 2.75]}}, {"charge": "0", "unpaired_electrons": 2, "carriers": "on or beside the defect", "lowest_of_the_charges_tried_at_fermi_levels": "above 3.06 eV and below 3.66 eV", "formation_energy_in_r2scan_ev": 5.69, "bonds_of_the_added_Mo": "O at 1.91, O at 1.95, O at 2.04, O at 2.13, O at 2.16, O at 2.21 Å", "atoms_with_most_spin": [{"atom": "Mo110", "spin": 1.55}], "unpaired_electrons_tried_in_either_method": [0, 2], "starts": {"HSE06": 1, "r²SCAN": 9}, "largest_force_ev_per_angstrom": 0.015}, {"charge": "−1", "unpaired_electrons": 3, "carriers": "on or beside the defect", "lowest_of_the_charges_tried_at_fermi_levels": "above 3.66 eV", "formation_energy_in_r2scan_ev": 8.66, "correction_included_in_hse06_ev": 0.16, "bonds_of_the_added_Mo": "O at 2.05, O at 2.05, O at 2.17, O at 2.20, O at 2.21, O at 2.23 Å", "atoms_with_most_spin": [{"atom": "Mo110", "spin": 2.33}, {"atom": "O101", "spin": 0.12, "from_the_added_atom_angstrom": 2.0, "bonds": "Mo at 2.05, La at 2.23, La at 2.32 Å"}, {"atom": "O62", "spin": 0.11, "from_the_added_atom_angstrom": 2.1, "bonds": "Mo at 2.05, Hf at 2.11, La at 2.40, La at 2.65 Å"}], "unpaired_electrons_tried_in_either_method": [1, 3], "starts": {"HSE06": 1, "r²SCAN": 10}, "largest_force_ev_per_angstrom": 0.027}]}